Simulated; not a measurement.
{"formula": "CaFe2As2", "space_group": "I4/mmm", "property": "magnetic ordering temperature, exchange couplings and magnons", "method": {"name": "r²SCAN linear response, with a classical Monte Carlo", "program": "The DFT code and UppASD 6.0.2"}, "notes": ["These values belong to the calculated collinear order, which may well not be the real one, and another order would have others.", "The spins are turned slightly, with all the electrons free to relax, and the energy is mapped on E = −Σ J e·e over pairs of unit vectors, so a positive J favours parallel spins.", "The Curie–Weiss temperature is much rougher than an ordering temperature, and can have the wrong sign where couplings compete.", "A coupling's neighbours are the number of such pairs that an atom of its first site has, on average.", "The remaining notes are on the crystal's structure and ground state.", "In square sheets of Fe in tetrahedra, r²SCAN gives moments that are too large, and often a gap. Real crystals with such sheets are mostly metals, with smaller moments or, as in FeSe and LiFeAs, no magnetic order.", "r²SCAN can give a metal moments that are too large, or that the real one lacks, and can choose the wrong order."], "caution": "Some of these results are doubtful; see the notes after them.", "values": {"neel_temperature_K": 271, "mean_field_temperature_K": 424, "curie_weiss_temperature_K": -754, "model_keeps_the_order": true, "magnon_bandwidth_meV": 371, "fastest_magnon_speed_km_per_s": 89, "slowest_magnon_speed_km_per_s": 40, "mean_spins_with_what_they_induce_μB": {"Fe": 2.95}, "chief_couplings": [{"pair": "Fe–Fe", "distance_Å": 2.75, "neighbours": 2, "spins": "opposed", "J_meV": -90.8}, {"pair": "Fe–Fe", "distance_Å": 2.75, "neighbours": 2, "spins": "parallel", "J_meV": 53.0}, {"pair": "Fe–Fe", "distance_Å": 3.9, "neighbours": 4, "spins": "opposed", "J_meV": -27.0}, {"pair": "Fe–Fe", "distance_Å": 5.51, "neighbours": 2, "spins": "parallel", "J_meV": -5.8}, {"pair": "Fe–Fe", "distance_Å": 5.51, "neighbours": 2, "spins": "parallel", "J_meV": -2.8}, {"pair": "Fe–Fe", "distance_Å": 6.12, "neighbours": 2, "spins": "opposed", "J_meV": -6.2}, {"pair": "Fe–Fe", "distance_Å": 6.16, "neighbours": 4, "spins": "opposed", "J_meV": -3.5}, {"pair": "Fe–Fe", "distance_Å": 6.16, "neighbours": 4, "spins": "parallel", "J_meV": 2.1}]}, "measured": ["Measured: Néel temperature 169 K (where the structure also becomes orthorhombic, by magnetic susceptibility and specific heat, on a single crystal).", "Measured: Néel temperature 170 K.", "Measured: highest magnon energy 200 meV (roughly, in the slightly orthorhombic low-temperature phase, at 10 K, by inelastic neutron scattering, on co-aligned single crystals)."], "structure": {"cell": {"a": 3.896, "c": 12.244}, "sites": [["Ca", "2a", 0, 0, 0], ["Fe", "4d", 0, 0.5, 0.25], ["As", "4e", 0, 0, 0.3672]], "relaxed_in": "r²SCAN", "starting_structure": "a calculated one from the Materials Project"}, "ground_state": {"method": "r²SCAN", "program": "dft", "energy_above_hull_meV_per_atom": null, "magnetic_order": "antiferromagnetic"}, "notes_on_the_results": {"notes": ["In this calculation it is a metal.", "All of one atom's couplings add up to: Fe +421 meV. In such a sum each counts as positive where it favours this order. The model fades them out between 12 and 24 Å, and each sum is of the faded ones, though the chief couplings are given whole. Pairs that the crystal's symmetry relates have different couplings in this order, which no Heisenberg model on a rigid lattice would give. One cause may be that the order strains the cell, so that the pairs' lengths differ from those listed by up to 0.11 Å. The couplings are therefore averaged for all but the magnons, and then add up to: Fe +110 meV. In the model, parallel spins lie 152 meV per spin above this order, with the structure held.", "In the model this order is stable against every small turn, so no spiral, canting or other order lies lower.", "Couplings that oppose this order cancel 41% of those that favour it. The Monte Carlo's figure is sensitive to errors in that share.", "The magnons are from linear spin-wave theory without anisotropy. The higher magnons would be broadened by the electrons' spin flips.", "The response is on a k-mesh of 648 points, with a smearing of 0.1 eV.", "A metal's distant couplings converge slowly. In our test on 142 metals of up to 16 atoms, by the force theorem, a k-mesh 1.5 times as fine, with the couplings faded out by 36 Å, changed the mean-field temperature by a median 1%. It changed those stiffnesses and magnon speeds that we would give as values by a median 3%, and one in ten by over 14%, and it reversed the order's stability against small turns in 9 of the metals.", "The remaining notes are on the crystal's structure and ground state.", "In its magnetic order, a distortion strains the crystal by up to 2.1%, which is averaged out in the structure that is given."]}, "run_times": {"this_property": ["r²SCAN single point (10 atoms, 96 k-points, spin-polarised, light settings): 29 s on 4 vCPUs (Intel Xeon).", "r²SCAN single point with exchange couplings (10 atoms, 648 k-points, spin-polarised): 14 min on 8 vCPUs (Intel Xeon).", "UppASD, classical Heisenberg Monte Carlo temperature scan with the model's ground state and spin waves (4 spins and 2,476 couplings per cell, supercells of some thousands of spins): 7.5 min on 4 vCPUs (AMD EPYC).", "Together these used 2.4 vCPU-hours."]}}